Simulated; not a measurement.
{"formula": "CoIr2Pd", "space_group": "R-3m", "property": "magnetocrystalline anisotropy and orbital moments", "method": {"name": "r²SCAN with spin–orbit coupling, in the projected form, by second variation, summed by tetrahedra", "program": "dft", "known_error": "On 20 ferromagnetic metals in our tests, given their measured structures and orders, it had the measured easy direction for 16 and the anisotropy constant within a factor of two for 10, but another order can reverse its sign. r²SCAN has no unique form for spins that can tilt. On 60 random magnets with small cells, in the DFT code but with smearing, older PAW data and coarser k-meshes, the spin–orbit part in its multicollinear form, which we trust less, differed from the projected form's by a median of 21%, and had the other sign for 6. In the projected form, second variation came within 10% of self-consistent runs for 56 of the 58 of those that had both."}, "notes": ["With so heavy an element, second variation can be a third off a self-consistent result.", "The anisotropy is for 0 K, and includes the dipolar energy. We haven't tested the orbital moments against measurements.", "The remaining notes are on the crystal's structure and ground state.", "r²SCAN puts the magnetic metals Cr, Fe and Co too low in energy beside many of their compounds, so one that has been made can seem unstable, most of all where that element is among its competing phases.", "r²SCAN can give a metal moments that are too large, or that the real one lacks, and can choose the wrong order."], "values": {"anisotropy_constant_MJ_per_m3": 8.35, "anisotropy_energy_meV_per_magnetic_atom": 2.9, "easy_axis": "c", "direction_is_clear_of_the_k_point_error": true, "orbital_moments_μB": {"spins along c": {"Co": 0.121, "Ir": 0.022}, "spins along a": {"Co": 0.064, "Ir": 0.065}}}, "structure": {"cell": {"a": 2.693, "c": 26.155}, "sites": [["Co", "3a", 0, 0, 0], ["Ir", "6c", 0, 0, 0.2551], ["Pd", "3b", 0, 0, 0.5]], "relaxed_in": "r²SCAN", "starting_structure": "a calculated one from the Alexandria database"}, "ground_state": {"method": "r²SCAN", "program": "dft", "energy_above_hull_meV_per_atom": 71, "magnetic_order": "antiferromagnetic"}, "notes_on_the_results": {"notes": ["In the calculated order, spins are parallel out to 8.08 Å, and opposed in all of the Co–Co pairs at 8.86 Å and in all at 9.26 Å. The real crystal's pattern can be another.", "Spin–orbit coupling is added to the collinear state by second variation. In r²SCAN the spin moments within atomic spheres are Co ±2.11, Ir ±0.38 μB. The magnetic atoms are taken to be those of Co.", "The easy axis is c. Spins at right angles to it, along a, cost 2.85 meV per magnetic atom more, so K = 8.35 MJ/m³, to within about 0.36 from the k-points and how they are summed.", "In meV per magnetic atom, the energy along a less that along c is made of +2.71 from spin–orbit coupling in second variation with smearing, +0.25 from removing the smearing and −0.10 from the dipolar fields between the atoms (without a sample's shape). Half the change in each element's spin–orbit energy is Co +0.07, Ir +2.56, Pd +0.21. That splits what two elements cause together equally between them, and would add up to the first part if second order were exact.", "Orbital moments are means over a site's atoms, projected on orthogonalised (Löwdin) atomic orbitals, in second variation, and positive where parallel to the atom's spin.", "The dipolar part is summed over the spin density of the run without spin–orbit coupling. It leaves out each atom's field on itself, taking an atom to be all the points that lie nearest to it.", "In its projected form, r²SCAN sees the spin density only along the direction that is being tested, so a tilt of the spins away from that direction has no exchange field.", "The finest k-mesh has 10,584 points. The directions' energies are summed on it by tetrahedra, which have no smearing but converge more slowly with the k-mesh. The density, the spin and orbital moments and the elements' shares have a Gaussian smearing of 0.1 eV. The PAW data and the cutoff, of 627 eV, are the defaults of the DFT code."]}, "run_times": {"this_property": ["r²SCAN single point (8 atoms, 392 k-points, spin-polarised): 21 s on 4 vCPUs (Intel Xeon).", "NumPy and SciPy, dipolar sum over the spin density: 3 s on 4 vCPUs (Intel Xeon).", "r²SCAN single point with force-theorem magnetic anisotropy, continued from the converged state, 3 runs (8 atoms, 392 k-points, spin-polarised): from 46 s to 5.2 min (10,584-point k-mesh for the non-self-consistent bands) on 4 vCPUs (Intel Xeon), summing to 8.4 min.", "Together these used 35 vCPU-minutes."]}}